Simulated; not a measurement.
{"formula": "K4Er3ScO8", "space_group": "R-3m", "property": "point defect", "of": {"defect": "Er vacancy"}, "method": {"name": "HSE06 supercell at one k-point, with the atoms held where r²SCAN left them after a search in PBEsol, and corrected for its size", "program": "VASP 6.6.1, with our DFT code for the band gap and the permittivities, and pydefect 0.10.1 for the correction", "known_error": "This sort of defect wasn't checked systematically, but donors' levels deeper than 0.1 eV were 0.3 eV from measured ones on average, and anion vacancies' 0.5 eV; it binds localised holes less deeply than our study in r²SCAN, by up to 2 eV in the widest gaps."}, "notes": ["Charges from +3 to −3 were calculated, in a supercell of 64 atoms whose images lie 9.9 Å apart. There, at one mean-value k-point, away from Γ, VASP relaxed 54 defect structures with PBEsol, and then, with r²SCAN, the best at each charge that the defect held. A relaxation stops, often at its first step in the second functional, once it is predicted to gain under 4 meV more in the first or 8 meV in the second, and that gain is counted. One that runs out of steps may have up to 50 meV left. The size correction (after Kumagai and Oba) uses a static permittivity of 8.7 to 18.5 by axis.", "At a charge of −1 or above, the vacancy's holes can bond the anions around it in many ways. So further starting structures brought those anions together, or moved one towards the empty site. The most promising new structures, if any, were also relaxed in r²SCAN, and count where it finds them clearly lower. A still lower one isn't ruled out.", "Each charge's spin was chosen at a k-point that splits degenerate levels, and in PBEsol unless another came close there, so a higher one may be the true one. Only the nearest neighbours are listed, so longer bonds may be left out.", "The remaining notes are on the crystal's structure and ground state.", "Er is calculated as trivalent, with its 4f electrons held in the core, so their moment and levels are left out. Its PAW file is pslibrary's, regenerated with an added f projector that was set by agreement with VASP.", "The gap in r²SCAN is usually too narrow, but the 4f levels that are left out, above all Pr's and Tb's, can really lie inside a wide gap, and make the real one narrower still."], "caution": "Some of these results are doubtful; see the notes after them.", "structure": {"cell": {"a": 6.724, "c": 18.493}, "sites": [["K", "3a", 0, 0, 0], ["K", "9e", 0.5, 0, 0], ["Er", "9d", 0.5, 0, 0.5], ["Sc", "3b", 0, 0, 0.5], ["O", "6c", 0, 0, 0.2285], ["O", "18h", 0.1617, 0.8383, 0.5607]], "relaxed_in": "r²SCAN", "starting_structure": "a calculated one from the Alexandria database"}, "values": {"host_band_gap_eV": 5.5, "stable_charges": null, "transition_levels": [{"charges": "+3/+1", "above_valence_band_eV": null, "below_conduction_band_eV": null}, {"charges": "+1/-2", "above_valence_band_eV": null, "below_conduction_band_eV": null}, {"charges": "-2/-3", "above_valence_band_eV": 1.58, "below_conduction_band_eV": 3.92}]}, "ground_state": {"method": "r²SCAN", "program": "our DFT code", "energy_above_hull_meV_per_atom": 11, "magnetic_order_without_4f_moments": "none"}, "notes_on_the_results": {"notes": ["VASP then ran HSE06 on six of the defect's structures and on the perfect cell, with the atoms held. Those are the states that were stable in r²SCAN or might become so, and the hybrid hasn't tested any other charge. The valence-band top is the perfect cell's highest level, moved by r²SCAN's step from its k-point to the true top, and the gap of 5.5 eV is HSE06's by our DFT code. The 4f electrons of Er are held in the core, so any band edge, level or trapping that they would bring is left out.", "The study in r²SCAN has these doubts. At a charge of +3, but for the move of the valence-band top to HSE06's, holes are bound hardly more deeply than in the perfect crystal, if at all, and may lie on the host. So that charge isn't counted. With the Fermi level at the conduction-band bottom, K on Er's site and a distant vacancy of K together cost 1.1 eV less, so there this vacancy may turn into such a pair. By this method a hole also traps itself in the perfect crystal, by 0.57 eV, so no more than the rest of its depth binds it to the defect. Whether a charge more positive than −1 is stable isn't known, since that turns on an energy that this method can't give. The hybrid ran only on its structures, so a level beside a charge of +3 isn't settled here either.", "As the Fermi level rises through the gap, the defect's charge seems to go from +3 to +1, then −2, then −3. (+3/+1) isn't settled: at a charge of +2, a further electron may well be held like the one before it, but this method can't show by how much. Whatever that state's energy, the charges +3 and +1 cross 0.38 eV above the valence-band top and 5.12 eV below the conduction-band bottom. The charge of +1 may not be stable at all, since the state at a charge of +2 may lie lower. (+1/−2) isn't settled: at a charge of −1, a further hole may well be held like the one before it, but this method can't show by how much. Whatever that state's energy, the charges 0 and −2 cross 1.33 eV above the valence-band top and 4.17 eV below the conduction-band bottom. The charge of +1 may not be stable at all, since the state at a charge of −1 may lie lower. (−2/−3) lies 1.58 eV above the valence-band top and 3.92 eV below the conduction-band bottom.", "Counting from the valence-band top, the study from r²SCAN's energies, in the same gap, has (+3/+1) unsettled at 0.42 eV; (+1/−2) unsettled at 1.06 eV; (−2/−3) at 2.09 eV. That study's energy at a charge of −2 isn't plain r²SCAN's, whose self-interaction tends to spread a carrier. The trapped hole's energy is taken from its orbital, as calculated in the same structure without that carrier. Not all of that study's levels are settled.", "At a charge of −3, its 6 nearest O (at first 2.26 Å away) move about 0.25 Å outwards. At a charge of −2, with one unpaired electron and 74% of the atoms' spin on one O, its 6 nearest O (at first 2.26 Å away) move about 0.25 Å outwards. At a charge of +1, one O atom nearby moves 2.0 Å, into the empty site, and then has 2 O at 1.47 to 1.53 Å. At a charge of +3, with two unpaired electrons and 55% of the atoms' spin on two O, one O atom nearby moves 1.8 Å, and then has 1 O at 1.39 Å, while one other O atom moves 1.7 Å, and 4 atoms have between them formed 2 O–O bonds of 1.39 Å.", "At a charge of 0, HSE06 leaves a force of 1.8 eV/Å, net of any in the perfect cell, on an atom of a localised state that misses being stable by 0.12 eV, so that state might gain up to some tenths of an eV by relaxing. With self-interaction taken out, the study in r²SCAN traps a hole 2.09 eV from the valence-band top, at a charge of −2. Methods can differ by half an eV or more on such a carrier, even on one structure.", "These further numbers aren't settled. By HSE06's own states, at +3, +1, 0, −2 and −3, (+1/−2) lies 1.39 eV above the valence-band top.", "HSE06 often makes so wide a gap too narrow, by a few tenths of an eV or, in the widest, by over 2 eV, so levels may lie further from one edge or both than is given, and one just inside the true gap may be missed."]}, "run_times": {"this_property": ["Our DFT code, r²SCAN single point (16 atoms, 50 k-points): 3 s on 4 vCPUs (AMD EPYC).", "Our DFT code, HSE06 single point with band energies (16 atoms, 25 k-points, bands at 1 k-point): 52 s on 16 vCPUs (Intel Xeon).", "Our DFT code, r²SCAN single point with band energies (16 atoms, 108 k-points, bands at 4 k-points): 19 s on 4 vCPUs (Intel Xeon).", "Our DFT code, r²SCAN DFPT Γ-point phonons, permittivity and Born charges with their ground state (16 atoms, 50 k-points, 72-point k-mesh for the field's response in a reduced basis): 8.0 min on 16 vCPUs (Intel Xeon).", "pydefect, finite-size charge corrections, 71 runs: 2 to 8 s each on 4 vCPUs, summing to 3.1 min.", "Its runs, timed or not, include those on the perfect crystal, and the semilocal search for the defect's structures."]}}